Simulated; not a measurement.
{"formula": "PbSn3Te4", "space_group": "Pm-3m", "property": "Seebeck coefficient against doping and temperature", "of": {"carriers": "electrons"}, "method": {"name": "Boltzmann equation at a constant relaxation time, on HSE06's bands with spin–orbit coupling, as our own script fitted them to its levels and r²SCAN's", "program": "The DFT code and BoltzTraP2 26.3.1", "known_error": "In our tests on five undoped semimetals at 300 K, it had the wrong sign in two, and missed the measured coefficients by 8 to 79 μV/K, while it gave another, Fe₂VAl, a false gap of about 1 eV. In later tests with the DFT code on ScAs and WSi₂, whose bands overlap by over 1 eV, it had the right signs, and missed their small coefficients by up to 7 μV/K. Our only test on a doped crystal whose bands overlap by over 0.1 eV in r²SCAN was Cu₃SbSe₄, which is really a semiconductor, and there it missed measured coefficients by up to 370 μV/K. The valence and conduction bands come so close near the Fermi level that the interpolation may not follow them, which our checks wouldn't show. That can put the mean conductivities about 10% off, the first set's mean coefficients about 10% or 10 μV/K, whichever is more, and the other values perhaps further."}, "notes": ["Each mass is that of one parabolic band with as many electrons and the same conductivity or Seebeck coefficient. Those are of the electrons alone, and count the undoped crystal's own among them.", "While one sign of carrier conducts, the coefficient depends on how the relaxation time changes with energy, and not on its length. The second set of values has scattering in proportion to the density of states, which in doped crystals missed measurements by more, nearly always falling short, and sometimes had the wrong sign. Among undoped semimetals it had the measured sign in CoSi, NbP, NbAs, TaAs and ScAs, but on r²SCAN's bands not in Fe₂VAl.", "Doping only moves the Fermi level in the static crystal's bands, which is crude at 10²¹ per cm³. Phonon drag and polarons are left out, and whether the crystal can be so doped or so heated isn't calculated.", "The remaining notes are on the crystal's structure and ground state.", "Without spin–orbit coupling, the gap in r²SCAN+rVV10 of a compound of Pb, Bi or Po can be far wider than the real one, as it is in PbTe and Bi₂Te₃."], "caution": "Some of these results are doubtful; see the notes after them.", "structure": {"cell": {"a": 6.375}, "sites": [["Pb", "1a", 0, 0, 0], ["Sn", "3c", 0, 0.5, 0.5], ["Te", "1b", 0.5, 0.5, 0.5], ["Te", "3d", 0.5, 0, 0]], "relaxed_in": "r²SCAN+rVV10", "starting_structure": "an ordered model of a disordered alloy, made by putting other elements into a structure from the Materials Project or the Crystallography Open Database and relaxing it with the learned potential PET-OMat"}, "values": {"net_doping_per_cm3": [1e+18, 1e+19, 1e+20, 1e+21], "seebeck_coefficient_microvolt_per_K": {"300 K": [-19, -32, -33, -41], "600 K": [25, -4, -75, -82], "900 K": [71, 44, -108, -119]}, "seebeck_coefficient_with_scattering_by_density_of_states_microvolt_per_K": {"300 K": [34, 28, 17, -6], "600 K": [17, 21, 22, -10], "900 K": [16, 18, 26, -10]}, "conductivity_over_relaxation_time_1e18_per_ohm_m_s": {"300 K": [4.1, 4.8, 10, 78], "600 K": [5.4, 5.5, 10, 78], "900 K": [8.0, 7.7, 11, 77]}, "undoped_seebeck_coefficient_microvolt_per_K": {"300 K": -15, "600 K": 28, "900 K": 74}, "undoped_seebeck_coefficient_with_scattering_by_density_of_states_microvolt_per_K": {"300 K": 32, "600 K": 16, "900 K": 16}, "undoped_conductivity_over_relaxation_time_1e18_per_ohm_m_s": {"300 K": 4.1, "600 K": 5.4, "900 K": 8.0}, "undoped_carriers_of_each_sign_per_cm3": {"300 K": 5.7e+18, "600 K": 1.1e+19, "900 K": 2.2e+19}, "fermi_level_above_the_conduction_band_bottom_eV": {"300 K": [0.03, 0.06, 0.27, 0.61], "600 K": [0.02, 0.05, 0.24, 0.59], "900 K": [0.03, 0.05, 0.21, 0.56]}, "conductivity_mass_in_electron_masses": {"300 K": [0.12, 0.13, 0.28, 0.36], "600 K": [0.17, 0.18, 0.28, 0.36], "900 K": [0.22, 0.22, 0.29, 0.37]}, "seebeck_mass_in_electron_masses": {"300 K": [0.23, 0.21, 0.25, 1.4], "600 K": [0.21, 0.2, 0.32, 1.4], "900 K": [0.26, 0.27, 0.43, 1.5]}, "highest_power_factor_over_relaxation_time_1e10_W_per_m_K2_s": {"300 K": 13, "600 K": 53, "900 K": 110}, "doping_at_that_power_factor_per_cm3": {"300 K": 1e+21, "600 K": 1e+21, "900 K": 1e+21}, "seebeck_coefficient_at_that_power_factor_microvolt_per_K": {"300 K": -41, "600 K": -82, "900 K": -119}, "overlap_of_these_bands_eV": 0.23}, "ground_state": {"method": "r²SCAN+rVV10", "program": "dft", "energy_above_hull_meV_per_atom": 5, "magnetic_order": "none"}, "notes_on_the_results": {"notes": ["The bands are r²SCAN's, corrected by a fit to HSE06's own levels at 46 k-points. Near the edges the fit misses a point that is left out of it by about 6 meV, on average.", "The bands have an overlap of 0.23 eV, against an overlap of 0.14 eV in r²SCAN with spin–orbit coupling. A narrow gap or an overlap can change much with the method, and these results with it.", "Within 0.3 eV of their bottom, the conduction bands have minima at a point near k = (0.45, 0.45, 0.45) (8 valleys). Here k is in the reciprocal axes of the conventional cell. Valleys with a barrier of under 15 meV between them count as one. Where two bands cross, the interpolation can make the crossing look like a valley.", "The sums count the calculated bands' states within 1.2 eV of the band edges, with BoltzTraP2's limit on the Fermi function's argument (fd._FD_XMAX) set to 60. For the second set, our script finds the mean squared velocity at each energy in bins of 0.005 meV, on up to eight randomly shifted k-meshes. Some of the higher conduction bands in that range were left out, which can make the values at 900 K slightly off.", "BoltzTraP2 interpolated the bands from 139 k-points that symmetry leaves distinct, and misses further points near the edges by about 4 meV. As a check, the sums were repeated with those further points in the interpolation, and on a coarser mesh of the interpolated bands, each time with other random shifts. That changes the given tables of Seebeck coefficients and conductivities by 4% or less, with a coefficient's size taken as at least 86 μV/K and at most 500.", "The undoped crystal's own electrons and holes change the coefficient by 10 μV/K or more up to 10¹⁹ per cm³ at 300 K, up to 10¹⁹ at 600 K and up to 10²⁰ at 900 K, and the second set's often at heavier doping and lower temperature too. Those values, of which some even have their sign reversed, hang on the overlap, and on giving electrons and holes the same relaxation time.", "The undoped values hang on the overlap, and the coefficient above all on the assumption that electrons and holes have the same relaxation time. At 300 K the two sets disagree even in its sign, so the bands alone don't settle it.", "The highest power factor is sought among the dopings of 10¹⁷ to 10²¹ per cm³ that give the coefficient the carriers' own sign, and leave the Fermi level within 0.5 eV of the overlap. At 300, 600 and 900 K it is still rising at one of those limits. At 300 and 600 K its coefficient is under 100 μV/K in size, so the carriers' own conduction of heat would leave a poor thermoelectric."]}, "run_times": {"this_property": ["r²SCAN single point, 2 runs (8 atoms): 4 s (32 k-points) and 5 s (128 k-points) on 4 vCPUs (AMD EPYC).", "r²SCAN single point with band energies, 4 runs (8 atoms, 5×5×5 k-mesh): from 5 s (bands at 9 k-points) to 9 s (bands at 36 k-points) on 4 vCPUs (AMD EPYC), summing to 26 s.", "r²SCAN+SOC single point with band energies, 4 runs (8 atoms, 5×5×5 k-mesh): from 10 s (bands at 14 k-points) to 18 s (bands at 59 k-points) on 16 vCPUs (AMD EPYC), summing to 59 s.", "r²SCAN+SOC single point with band energies (8 atoms, 5×5×5 k-mesh, bands at 4 k-points): 14 s on 4 vCPUs (Intel Xeon).", "Gaussian-process model of a hybrid's correction to the bands, 4 runs: 1 to 2 s each on 4 vCPUs (AMD EPYC), summing to 5 s.", "HSE06+SOC single point with band energies, 4 runs (8 atoms, 3×3×3 k-mesh, light settings): from 74 s (bands at 9 k-points) to 2.0 min (bands at 12 k-points) on 16 vCPUs (AMD EPYC), summing to 6.3 min.", "BoltzTraP2, band interpolation and Boltzmann transport, 3 runs (8 atoms, 12 bands): from 13 s (163 irreducible k-points) to 34 s (139 irreducible k-points) on 4 vCPUs (AMD EPYC), summing to 62 s.", "BoltzTraP2, band interpolation and search for valleys (8 atoms, 12 bands, 139 irreducible k-points): 5 s on 4 vCPUs (AMD EPYC).", "Together these used 2.1 vCPU-hours."]}}